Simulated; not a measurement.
{"formula": "VSb2O5", "space_group": "Pnma", "property": "band gap and magnetic moments under pressure", "method": {"name": "r²SCAN+U (U = 1 eV on V), from cells of slightly less and more volume with the shape and atoms relaxed, at 0 K", "program": "dft", "known_error": "In our tests of r²SCAN on nine mostly stiff crystals without moments, the gap's dE/d ln V was on average 1.0 eV from the measured one and its dE/dP 7 meV per GPa, though a soft crystal's error per GPa can be many times that, and those tests say nothing of a magnet's slopes."}, "notes": ["The slopes leave out spin–orbit coupling, which can change them.", "The remaining notes are on the crystal's structure and ground state.", "r²SCAN+U can choose the wrong magnetic order, or give one to a crystal that really has none.", "A U can give moments to a compound with one d electron that really has none, as it does the metal SrVO₃, and VO₂, whose ions really pair."], "caution": "Some of these results are doubtful; see the notes after them.", "structure": {"cell": {"a": 5.511, "b": 17.935, "c": 4.875}, "sites": [["V", "4c", 0.1723, 0.25, 0.1208], ["Sb", "8d", 0.1777, 0.5891, 0.9678], ["O", "4c", 0.1586, 0.25, 0.7936], ["O", "8d", 0.0763, 0.6787, 0.7426], ["O", "8d", 0.1342, 0.0439, 0.1604]], "relaxed_in": "r²SCAN+U (U = 1 eV on V)", "starting_structure": "a measured one from the Crystallography Open Database"}, "values": {"gap_slope_with_pressure_meV_per_GPa": null, "gap_slope_with_log_volume_eV": null, "least_direct_gap_slope_with_log_volume_eV": null, "log_moment_slope_with_log_volume": 0.1, "hydrostatic_bulk_modulus_GPa": 23.7}, "ground_state": {"method": "r²SCAN+U", "program": "dft", "energy_above_hull_meV_per_atom": 15, "band_gap_eV": 2.38, "band_gap_with_spin_orbit_eV": 2.37, "magnetic_order": "antiferromagnetic"}, "notes_on_the_results": {"notes": ["With 2% less and more volume (steps of 0.02 in ln V), and the shape and atoms relaxed, in the same magnetic order, the pressure changes by +0.52 and −0.43 GPa, which is a bulk modulus of 23.7 GPa. Each 1% of volume changes a by 0.09%, b by 0.22% and c by 0.69%.", "The r²SCAN+U gap changes by −79 meV when squeezed and by +70 meV when stretched. Those make no single slope. The squeezed side alone gives a dE/d ln V of 3.97 eV and the stretched side 3.51, and neither counts as a result.", "The least direct gap changes by −35 meV when squeezed and by +24 meV when stretched. Those make no single slope. The squeezed side alone gives a dE/d ln V of 1.74 eV and the stretched side 1.20, and neither counts as a result.", "The integral of the spin density's size, which is 0.16 μB per atom, changes by −0.21% when squeezed and by +0.19% when stretched, so d ln m/d ln V is 0.10."]}, "run_times": {"this_property": ["r²SCAN+U relaxation in a fixed cell, 7 runs (64 atoms, 48 k-points, spin-polarised): from 75 s (1 step) to 4.1 min (7 steps) on 16 vCPUs (AMD EPYC), summing to 20 min.", "r²SCAN+U single point with band energies, 3 runs (64 atoms, 48 k-points, bands at 33 k-points, spin-polarised): 94 s to 3.0 min each on 16 vCPUs (AMD EPYC), summing to 6.5 min.", "Together these used 7.0 vCPU-hours."]}}